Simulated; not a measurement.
{"formula": "Ca3Pt2Zn4", "space_group": "C2/m", "property": "relaxed structure and formation energy", "method": {"name": "r²SCAN", "program": "our DFT code", "known_error": "On alloys and other crystals with few anions or none in our tests, it missed measured formation enthalpies by 0.05 eV per atom and volumes by 1.5% on average. Its competing phases and elements may have used any of our builds. Put on one zero, their energies agreed within 0.13 meV per atom in nine of ten, but about one magnetic run in fifty ended in another state."}, "notes": ["A learned potential took the relaxation's first steps, and DFT finished it. No distortion of lower symmetry was looked for, except any that an order of spins or orbitals brings, so the crystal may be unstable against one.", "The values with spin–orbit coupling rest on a further run, with no atom moved. All the others leave it out. In our tests on six compounds, our DFT code and VASP differed by 0.01 eV per atom on average in the coupling's effect on the formation energy.", "The hull is built from a list of measured and predicted phases of these elements, in the same method. Most of those were relaxed by a learned potential and then loosely by DFT, which in a few left the potential's cell as it was.", "In our tests the cohesive energies of 22 transition metals missed by 0.4 eV per atom on average, and a compound carries its elements' errors in proportion.", "The states at the Fermi level are averaged over about 0.1 eV.", "A label such as Ca1 counts that element's sites, in the structure's order.", "The formation energy is relative to fcc Ca, fcc Pt and hcp Zn.", "Our list of phases has no other structure of this formula, so none was compared."], "values": {"formation_energy_eV_per_atom": -0.609, "energy_above_hull_meV_per_atom": 73, "cohesive_energy_eV_per_atom": 3.22, "band_gap_eV": 0.0, "states_at_fermi_level_per_eV_per_atom": 0.46, "unenhanced_sommerfeld_coefficient_mJ_per_K2_per_mol_of_atoms": 1.08, "density_g_per_cm3": 6.84, "volume_Å3_per_atom": 20.81, "magnetic_order": "none", "formation_energy_with_spin_orbit_eV_per_atom": -0.592, "band_gap_with_spin_orbit_eV": 0.0, "states_at_fermi_level_with_spin_orbit_per_eV_per_atom": 0.46, "dimensions_of_bonding": 3, "is_polar": false, "nearest_neighbours_Å": {"Pt–Zn": 2.52, "Ca–Zn": 3.05, "Ca–Pt": 3.06}, "neighbours": {"Ca1": "8 Zn (4 at 3.05, 2 at 3.21 and 2 at 3.61 Å) and 4 Pt at 3.25 Å", "Ca2": "3 Pt (1 at 3.06 and 2 at 3.10 Å), 8 Zn (3 at 3.07, 3 at 3.13 and 2 at 3.33 Å) and 1 Ca at 3.46 Å", "Pt": "4 Zn (1 at 2.52, 2 at 2.55 and 1 at 2.65 Å) and 5 Ca (1 at 3.06, 2 at 3.10 and 2 at 3.25 Å)", "Zn1": "3 Pt (2 at 2.55 and 1 at 2.65 Å), 6 Ca (3 at 3.13, 2 at 3.33 and 1 at 3.61 Å) and 3 Zn (2 at 3.14 and 1 at 3.44 Å)", "Zn2": "1 Pt at 2.52 Å, 2 Zn at 2.54 Å and 6 Ca (2 at 3.05, 3 at 3.07 and 1 at 3.21 Å)"}, "lowest_mixture_of_other_formulas": [{"formula": "Ca2PtZn3", "space_group": "P6_3/mmc", "share_of_atoms": 0.667, "formation_energy_eV_per_atom": -0.592, "structure_is_by_analogy": true}, {"formula": "CaPtZn", "space_group": "Pnma", "share_of_atoms": 0.333, "formation_energy_eV_per_atom": -0.862, "structure_is_by_analogy": true}], "energy_above_that_mixture_meV_per_atom": 73}, "structure": {"cell": {"a": 10.613, "b": 4.25, "c": 9.064, "beta": 113.64}, "sites": [["Ca", "2a", 0, 0, 0], ["Ca", "4i", 0.3676, 0, 0.3106], ["Pt", "4i", 0.3518, 0, 0.7111], ["Zn", "4i", 0.1317, 0, 0.4348], ["Zn", "4i", 0.2799, 0, 0.944]], "relaxed_in": "r²SCAN", "before_relaxation": {"source": "a calculated one from the Alexandria database", "space_group": "C2/m", "cell": {"a": 10.518, "b": 4.453, "c": 8.821, "beta": 113.43}, "sites": [["Ca", "2a", 0, 0, 0], ["Ca", "4i", 0.3573, 0, 0.3155], ["Pt", "4i", 0.3568, 0, 0.7025], ["Zn", "4i", 0.1106, 0, 0.4275], ["Zn", "4i", 0.2797, 0, 0.9428]]}}, "notes_on_the_results": {"notes": ["No lower state came from starting with parallel spins."]}, "run_times": {"relaxation_and_ground_state": ["The learned potential PET-MAD, first guess at the structure, which DFT may not use (9 atoms): 12 s on 4 vCPUs (Intel Xeon).", "Our DFT code, r²SCAN single point, 2 runs (9 atoms): 21 s (192 k-points, light settings) and 24 s (64 k-points, spin-polarised) on 4 vCPUs (AMD EPYC).", "Our DFT code, r²SCAN single point, 3 runs (9 atoms): from 10 s (192 k-points, spin-polarised, light settings) to 13 s (480 k-points) on 16 vCPUs (AMD EPYC), summing to 33 s.", "Our DFT code, r²SCAN relaxation (9 atoms, 240 k-points, 9 steps): 24 s on 16 vCPUs (AMD EPYC).", "Our DFT code, r²SCAN single point with band energies (9 atoms, 240 k-points, bands at 314 k-points): 18 s on 16 vCPUs (AMD EPYC).", "Our DFT code, r²SCAN single point with density of states (9 atoms, 98 k-points, 784-point k-mesh for the density of states): 11 s on 16 vCPUs (AMD EPYC).", "Our DFT code, r²SCAN+SOC single point with density of states (9 atoms, 98 k-points, 784-point k-mesh for the density of states): 36 s on 16 vCPUs (AMD EPYC).", "Together these used 36 vCPU-minutes."]}}